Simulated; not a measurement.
{"property": "XPS core-level shifts at a defect", "host": "hafnon, HfSiO₄", "formula": "HfSiO4", "space_group": "I4_1/amd", "defect": "F on a site of O next to a vacancy of Hf", "symbol": "F_O–v_Hf(-1)", "charge": -1, "series": ["Core-level shifts of F in hafnon, HfSiO₄", "Core-level shifts of the host's atoms around a guest on a site of O next to a vacancy of Hf in hafnon, HfSiO₄"], "method": "Every value is calculated by DFT, and not measured, in the plane-wave PAW program VASP 6.6.1. The cell has 180 sites, on a lattice from r²SCAN in our DFT code, with one mean-value k-point, a cutoff of 410 eV and the PAW files F, Hf_sv_GW, O and Si_GW. The start is the lowest state of this charge in an earlier search of many sites, shapes and spins, in r²SCAN and HSE06. Its relaxation is in the meta-GGA r²SCAN, as a closed shell. That state's bonds, charges and core levels are used to choose at most three atoms, within 5.5 Å of the defect. On that structure, r²SCAN, the screened hybrid HSE06 and the GGA PBEsol give each one's binding energy as the difference of two total energies (ΔSCF), without and with a whole core hole. Its electron leaves the cell, the valence electrons relax, and the atoms and the other core electrons are held. The hole has no spin, and there is no spin–orbit coupling. Such an energy holds a constant of the PAW file, so only its shift is given, from a reference in the same supercell. Our own code aligns each cell with the perfect one by its far atoms' core levels, and takes out the potential of a charged defect's images, as Kumagai and Oba's point charges (Phys. Rev. B 89, 195205) in the crystal's calculated static permittivity. Bader charges are from critic2, with the smooth valence density summed in the whole density's basins, so they can differ from all-electron ones. The warm-ups start from neutral atoms' density, which in a charged cell draws a harmless warning from VASP's mixer (BRMIX).", "definitions": "A positive shift is to a higher binding energy. It's that between two peaks of one sample, with one Fermi level, in the limit of few defects. A defect that moves the Fermi level also moves all the peaks together, which isn't counted. A charged defect's own potential is counted, with no screening by free carriers or by a nearby defect of the other sign. The initial-state part is from the Kohn–Sham core level in the ground state, and the screening part is the rest, which is negative where the electrons screen the hole better than at the reference. The final state is the one that an SCF with a closed shell reached, and there are no satellites, widths or intensities. Few atoms lie beside a dilute defect, so a shift doesn't show that its peak could be seen. A small v is a vacancy.", "lab_check": "This method missed its lab check, whose mark was a mean miss of 25%. On 36 shifts of a host's atom with one or two known bonds changed, r²SCAN's mean miss was 0.63 eV, or 56% of the measured shifts' mean size (59% in HSE06 and 52% in PBEsol). Of the 34 that were measured at 0.3 eV or more, it gave 33 the right sign and 1 almost no shift, but it gave the smaller shift of Si–H in silicon the wrong sign. All are lines of O, C, Si, Ge or As, so no metal's line was checked, and none was measured at a lone defect in a bulk crystal. They are of the same bond at a surface, at an interface or in a film, where its strain, screening and charge differ. Our shift was too large in 13 of the 14 where our defect was charged (mostly O–H), and too small in 15 of the 22 where it was neutral. On 6 shifts between two forms of a guest, mostly in heavily doped or implanted samples, r²SCAN's mean miss was 2.55 eV (89%), with every sign right. Most of that miss is from two shifts in SiO₂ between forms of opposite charge, which it made about 2.5 times too large.", "known_error": "In our tests in r²SCAN, a cell about twice as large moved 35 shifts at 16 charged defects by a mean 0.02 eV (1.5% of their mean size) and at most 0.08, and 12 shifts at 6 neutral ones by a mean 0.04 eV (6%) and at most 0.15, at a deep defect in silicon. A cutoff of 600 eV with harder PAW files for the light elements moved 20 shifts by a mean 0.01 eV (0.7%). Like atoms' core levels in the perfect cells differ by up to 0.04 eV, and mostly by under 0.01, so a shift of under 0.1 eV means little. Searching 61 defects again, with three times the random moves, found a lower state at 7 of their 183 stable charges (4%).", "notes": ["In our tests on a few gas molecules, this PAW file for Hf, with its frozen core, made Hf 4f shifts from the HfO₂ molecule's line about 0.3 eV (19%) larger than all-electron ΔSCF's in PySCF."], "lines": [{"line": "F 1s", "atom": "F1", "which": "the defect's own F", "neighbours_in_r²SCAN": "1 Si at 1.62 Å and 1 Hf at 2.43 Å", "Bader_charge_in_r²SCAN_e": -0.84, "against": "the line of F_O(+1) in the same crystal", "shift_eV": {"r²SCAN": -1.79, "HSE06": -1.79, "PBEsol": -1.69}, "agreement_between_methods": "The three methods agree on the sign. They span 0.10 eV, or 6% of their mean size.", "parts_in_r²SCAN_eV": {"initial_state": -1.89, "screening": 0.1}, "alignment_and_images_included_in_r²SCAN_eV": -0.73, "reference_sites_in_r²SCAN": [{"neighbours": "1 Si at 1.68 Å and 2 Hf at 2.28 to 2.52 Å", "Bader_charge_e": -0.86}]}, {"line": "O 1s", "atom": "O3", "which": "the O whose bonds the defect changes most, or one of several such, which is on or near a site of its own, 1.9 Å from the nearest part of the defect", "neighbours_in_r²SCAN": "1 O at 1.49 Å and 1 Si at 1.70 Å", "Bader_charge_in_r²SCAN_e": -0.79, "against": "the line of O in the perfect crystal", "note": "With the hole the lowest empty level lies only 0.12 eV in r²SCAN and 0.09 eV in PBEsol above the highest filled one, at this k-point. So some charge may have fallen towards that hole, or another final state may lie close by, and this shift is less sure.", "shift_eV": {"r²SCAN": 1.57, "HSE06": 1.87, "PBEsol": 1.39}, "agreement_between_methods": "The three methods agree on the sign. They span 0.48 eV, or 30% of their mean size.", "parts_in_r²SCAN_eV": {"initial_state": 1.82, "screening": -0.25}, "alignment_and_images_included_in_r²SCAN_eV": -0.44, "reference_sites_in_r²SCAN": [{"neighbours": "1 Si at 1.62 Å and 2 Hf at 2.12 to 2.26 Å", "Bader_charge_e": -1.48}]}, {"line": "Hf 4f", "atom": "Hf9", "which": "the Hf whose bonds the defect changes most, or one of several such, which is on or near a site of its own, 2.4 Å from the nearest part of the defect", "neighbours_in_r²SCAN": "7 O at 1.97 to 2.28 Å and 1 F at 2.43 Å", "Bader_charge_in_r²SCAN_e": 2.73, "against": "the line of Hf in the perfect crystal", "shift_eV": {"r²SCAN": -0.32, "HSE06": -0.32, "PBEsol": -0.32}, "agreement_between_methods": "The three methods agree on the sign. They span 0.00 eV, or 0% of their mean size.", "parts_in_r²SCAN_eV": {"initial_state": -0.39, "screening": 0.07}, "alignment_and_images_included_in_r²SCAN_eV": -0.44, "reference_sites_in_r²SCAN": [{"neighbours": "8 O at 2.12 to 2.26 Å", "Bader_charge_e": 2.74}]}], "structure_in_r²SCAN": {"shape": "One F lies on a 3-fold site of O, with 1 Si at 1.62 Å and 1 Hf at 2.43 Å. An 8-fold site of Hf is empty, 2.17 Å from the F. Of the host's other atoms, these have drawn together: O–O from 2.83 to 1.49 Å.", "largest_force_eV_per_Å": 0.03, "triplet_above_the_closed_shell_at_this_structure_and_k_point_eV": 3.24, "nearest_and_most_shifted_atoms": {"columns": "atom, x, y and z (Å from the defect's middle), Bader charge (e), and initial-state shift (eV; F 1s, Hf 4f, O 1s and Si 2p) from its own site in the perfect crystal, or for one of the defect's own atoms from its reference", "rows": ["F1 -0.002 -1.054 -0.265 -0.84 -1.89", "Si2 0.001 -2.316 -1.284 +3.20 +0.35", "O3 1.557 1.447 1.245 -0.79 +1.82", "O4 -2.149 1.063 0.657 -1.45 -1.75", "O5 -0.013 3.241 -0.061 -1.42 -1.56", "O6 0.603 2.105 2.181 -0.85 +2.27", "O7 -0.001 -3.451 -0.147 -1.50 +0.02", "O8 1.339 1.031 -1.762 -1.44 -1.12", "Hf9 -0.007 -2.303 1.823 +2.73 -0.39", "O10 -1.324 1.019 -1.869 -1.45 -1.55", "O11 -0.029 -0.406 2.368 -1.45 -1.03", "O12 1.223 -2.261 -2.324 -1.49 -0.04", "O13 -1.215 -2.261 -2.332 -1.49 -0.01", "O14 2.043 -2.219 1.325 -1.49 -0.17", "O15 -2.052 -2.244 1.337 -1.48 -0.19", "Si16 0.028 1.043 -2.683 +3.19 -0.89", "Si17 -3.298 1.048 1.749 +3.18 -0.94"]}, "references": {"F_O(+1)": "One F lies on a 3-fold site of O, with 1 Si at 1.68 Å and 2 Hf at 2.28 to 2.52 Å."}, "primitive_cell_Å": ["3.2906 3.2906 2.9854", "-3.2906 -3.2906 2.9854", "3.2906 -3.2906 -2.9854"], "supercell_matrix": [[3, 1, 1], [-1, 0, 2], [-2, -3, -2]], "nearest_image_Å": 13.7}, "run_times": ["r²SCAN relaxation in VASP, with core levels and a triplet's single point, 2 runs (179 to 180 atoms): 1,606 to 2,757 s each on 16 vCPUs (AMD EPYC, Intel Xeon).", "r²SCAN relaxation of the perfect cell in VASP, with core levels (180 atoms): 632 s on 16 vCPUs (AMD EPYC).", "r²SCAN single point in VASP, and its Bader charges in critic2, 3 runs (179 to 180 atoms): 324 to 389 s each on 16 vCPUs (AMD EPYC, Intel Xeon).", "r²SCAN single points without a core hole and with each, in VASP, from a semilocal warm-up, 4 runs (179 to 180 atoms): 662 to 2,030 s each on 16 vCPUs (AMD EPYC).", "HSE06 single point without a core hole, in VASP, from a semilocal warm-up, 3 runs (179 to 180 atoms): 1,891 to 2,858 s each on 16 vCPUs (AMD EPYC).", "HSE06 single point with a core hole, in VASP, from a semilocal warm-up, 6 runs (179 to 180 atoms): 2,060 to 4,510 s each on 16 vCPUs (AMD EPYC, Intel Xeon).", "PBEsol single points without a core hole and with each, in VASP, from a semilocal warm-up, 4 runs (179 to 180 atoms): 298 to 983 s each on 16 vCPUs (AMD EPYC).", "PBEsol single point without a core hole, in VASP, from a semilocal warm-up (180 atoms): 259 s on 16 vCPUs (AMD EPYC)."]}